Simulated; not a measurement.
{"formula": "PbAl2Si2O8", "space_group": "C2/c", "property": "refractive index and optical absorption", "method": {"name": "r²SCAN with spin–orbit coupling, by independent particles, with the shift that would give HSE06's gap without the coupling, and without excitons, local fields or phonons", "program": "dft", "known_error": "In our tests it missed 15 measured gaps of compounds of Tl, Pb or Bi by 0.4 eV on average, mostly too low, and eight refractive indices were 4% too high."}, "notes": ["Each transition is smeared by 0.1 eV, which limits how well an onset is placed.", "The remaining notes are on the crystal's structure and ground state.", "The gap in r²SCAN is typically 20 to 30% too narrow, by our tests.", "With spin–orbit coupling a gap in r²SCAN is usually too narrow, so it needn't be nearer the real one than the gap without."], "caution": "The crystal's structure or ground state is in some doubt; see the notes after the results.", "structure": {"cell": {"a": 13.255, "b": 13.115, "c": 8.39, "beta": 100.33}, "sites": [["Pb", "8f", 0.1738, 0.2421, 0.1927], ["Al", "8f", 0.077, 0.3696, 0.5223], ["Al", "8f", 0.1328, 0.0709, 0.8863], ["Si", "8f", 0.0737, 0.1365, 0.5096], ["Si", "8f", 0.1403, 0.4244, 0.9001], ["O", "8f", 0.051, 0.1308, 1.0037], ["O", "8f", 0.0567, 0.3709, 0.9946], ["O", "8f", 0.1009, 0.2491, 0.4446], ["O", "8f", 0.1154, 0.0596, 0.3861], ["O", "8f", 0.1263, 0.4541, 0.3972], ["O", "8f", 0.1278, 0.121, 0.6951], ["O", "8f", 0.1393, 0.3775, 0.7222], ["O", "8f", 0.2498, 0.3842, 0.0048]], "relaxed_in": "r²SCAN", "starting_structure": "a calculated one from the Materials Project"}, "values": {"refractive_index_at_long_wavelengths": 1.69, "electronic_permittivity": 2.87, "refractive_index_at_589_nm": 1.72, "refractive_index_at_589_nm_by_polarisation": {"nearly perpendicular to the bc plane": 1.71, "along b": 1.72, "at 9° from c": 1.73}, "birefringence_at_long_wavelengths": 0.02, "birefringence_at_589_nm": 0.02, "abbe_number": 40, "onset_of_direct_absorption_at_1_per_μm_eV": 5.47, "onset_above_band_gap_eV": 0.06, "onset_of_direct_absorption_at_10_per_μm_eV": 5.64, "direct_absorption_at_589_nm_per_μm": 0, "efficiency_of_an_ideal_solar_cell_0.5_μm_thick_by_direct_absorption_percent": 0.0}, "ground_state": {"method": "r²SCAN", "program": "dft", "energy_above_hull_meV_per_atom": 0, "magnetic_order": "none"}, "notes_on_the_results": {"notes": ["Every transition is moved up by 1.00 eV, which without the coupling would make the least direct gap 5.97 eV, as in HSE06. The coupling narrows r²SCAN's least direct gap by 0.54 eV, to 4.42 eV, which the shift makes 5.42 eV. It narrows r²SCAN's band gap by 0.55 eV, and the same change turns the 5.96 eV in HSE06 into 5.41 eV.", "The polarisations' onsets lie close together: their spread, from where one reaches 1 per μm to where all do, is 0.04 eV.", "Up to 12 eV, the mean ε₂, smoothed by 0.1 eV, has peaks of 2.2 at 5.9 eV and 2.7 at 8.3 eV.", "Without the coupling, by the same functional and shift, absorption would reach 1 per μm at 6.13 eV, which is 0.17 eV above its band gap of 5.96 eV; the spread between polarisations would be 0.15 eV; the index at 589 nm would be 1.70; the Abbe number would be 45.4; a film's efficiency would be 0.0%.", "The remaining notes are on the crystal's structure and ground state.", "The ground state's band edges weren't searched for again with spin–orbit coupling, so its gap with that may be too wide."]}, "run_times": {"this_property": ["r²SCAN single point (52 atoms, 18 k-points): 11 s on 16 vCPUs (AMD EPYC).", "HSE06 single point with band energies (52 atoms, 8 k-points, bands at 2 k-points): 33 s on 32 vCPUs (AMD EPYC).", "r²SCAN+SOC single point with band energies (52 atoms, 18 k-points, with a search for the band edges over many further k-points): 42 s on 16 vCPUs (AMD EPYC).", "r²SCAN+SOC single point with independent-particle optics (52 atoms, 30 k-points, 240-point k-mesh for the optics, 612 bands): 15 min on 16 vCPUs (AMD EPYC).", "r²SCAN single point with independent-particle optics, 2 runs (52 atoms, 30 k-points, 306 bands): 72 s (k·p interpolation between the k-points) and 2.7 min (240-point k-mesh for the optics) on 16 vCPUs (AMD EPYC).", "Together these used 5.7 vCPU-hours."]}}